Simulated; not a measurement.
{"formula": "Ge", "space_group": "Fd-3m", "property": "point defect", "of": {"defect": "Ga on Ge's site", "site": ["Ge", "96g", 0.0674, 0.0674, 0.3704]}, "method": {"name": "r²SCAN supercell at one k-point, searched from several starting structures in PBEsol, corrected for its size, and set against HSE06's band edges", "program": "VASP 6.6.1, with our DFT code for the band edges and the permittivity, and pydefect 0.10.1 for the correction", "known_error": "Twenty-four acceptors' levels were 0.26 eV from measured ones on average, and mostly too deep; formation energies were 0.5 eV off for Schottky and Frenkel pairs, nearly all in halides, and a like calculation of neutral oxygen vacancies was 0.8 eV off."}, "notes": ["Charges from +3 to −1 were calculated, in a supercell of 68 atoms whose images lie 10.8 Å apart. There, at one mean-value k-point, away from Γ, VASP relaxed 15 defect structures with PBEsol, and then, with r²SCAN, the best at each charge that the defect held. A relaxation stops, often at its first step in the second functional, once it is predicted to gain under 4 meV more in the first or 8 meV in the second, and that gain is counted. One that runs out of steps may have up to 50 meV left. The size correction (after Kumagai and Oba) uses a static permittivity of 11.6. Of three sites it is on the one that is lowest at a charge of −1, by 0.17 and 0.24 eV in PBEsol. Its other charges were started only there, and on another site its levels may differ.", "Only the nearest neighbours are listed, so longer bonds may be left out."], "caution": "Some of these results are doubtful; see the notes after them.", "structure": {"origin_choice": 2, "cell": {"a": 15.249}, "sites": [["Ge", "8a", 0.125, 0.125, 0.125], ["Ge", "32e", 0.2169, 0.2169, 0.2169], ["Ge", "96g", 0.0674, 0.0674, 0.3704]], "relaxed_in": "r²SCAN", "starting_structure": "a calculated one from the Materials Project"}, "values": {"host_band_gap_eV": 1.42, "stable_charges": [0, -1], "transition_levels": [{"charges": "0/-1", "above_valence_band_eV": 0.26, "below_conduction_band_eV": 1.16}], "formation_energy_with_fermi_level_at_valence_band_top_eV": {"0": 0.99, "-1": 1.25}, "formation_energy_with_fermi_level_in_mid_gap_eV": 0.54, "growth_for_these_energies": {"favours_the_defect": "most", "chemical_potentials_from_elements_at_0_K_eV": {"Ga": 0.0, "Ge": 0.0}, "in_equilibrium_with": ["the phases into which the crystal would decompose, in its place", "elemental Ga"]}, "unpaired_electrons": {"0": 1, "-1": 0}}, "measured": ["Measured on Ge (diamond, Fd-3m): defect level above the valence band 0.011 eV (for Ga, acceptor).", "Measured on Ge (diamond, Fd-3m): defect level above the valence band 0.0108 eV (for Ga, acceptor).", "Measured on Ge (diamond, Fd-3m): defect level above the valence band 0.0108 eV (for Ga, acceptor, substitutional)."], "ground_state": {"method": "r²SCAN", "program": "our DFT code", "energy_above_hull_meV_per_atom": 45, "magnetic_order": "none"}, "notes_on_the_results": {"notes": ["Aligned by the mean electrostatic potential, HSE06's valence-band top lies 0.13 eV below r²SCAN's, and its conduction-band bottom 0.21 eV above r²SCAN's, whose gap is 1.07 eV with the supercell's settings. Unless it is said below, a deep level stays put while those edges move, so its depth changes by that edge's shift.", "At a charge of 0 the hole has a wide orbital made of the band's own states, so that hole's energy is counted from the valence-band top, and moves with it from r²SCAN to HSE06.", "At a charge of −1, it has 4 Ge at 2.42 to 2.46 Å, where Ge had 4 Ge at 2.45 to 2.48 Å. At a charge of 0, with one unpaired electron and 39% of the atoms' spin on one Ge and one Ga, it has 4 Ge at 2.43 to 2.55 Å, where Ge had 4 Ge at 2.45 to 2.48 Å.", "These energies put the crystal 45 meV per atom above its competing phases of other formulas, so it is taken as level with them, which narrows the chemical potentials' range or fixes them.", "The following capture's numbers are only for information, and aren't settled, since a carrier has a wide orbital, which so small a cell confines. At a charge of 0 the defect can capture an electron from the conduction-band bottom, which frees 1.16 eV. The atoms then move, by 1.5 amu^½ Å in mass-weighted distance, and give 0.09 eV to phonons, so the emission peaks at 1.07 eV. By the forces that set off that motion, the phonons' mean energy is 24 meV, and so the Huang–Rhys factor is 3.8. That makes the band 0.11 eV wide at half its height in the cold, and 0.17 eV at 300 K. The two states' parabolas cross 3.1 eV up, which is the classical barrier to capture without light. Any error in HSE06's gap passes into these energies.", "With the Fermi level at the valence-band top, the formation energy is 1.83 eV at a charge of +3, 1.36 eV at +2 and 1.08 eV at +1. By these runs those charges are never stable, and in a larger cell the defect may not keep them.", "With the Fermi level less than 0.17 eV below the conduction-band bottom its energy is below zero, so it would form until it had pushed the Fermi level back.", "The remaining notes are on the crystal's structure and ground state.", "Another structure of this formula, a measured one (COD 9011999) in space group Fd-3m too but with its atoms arranged differently, lies 44 meV per atom below the crystal.", "At its size, the gap in r²SCAN is typically 20 to 40% too narrow, by our tests, and can be under half the real one."]}, "run_times": {"this_property": ["Our DFT code, r²SCAN single point (34 atoms, 16 k-points): 17 s on 4 vCPUs (AMD EPYC).", "Our DFT code, HSE06 single point with band energies (34 atoms, 16 k-points, bands at 1 k-point): 1.9 min on 32 vCPUs (AMD EPYC).", "Our DFT code, r²SCAN single point with band energies (34 atoms, 3×3×3 k-mesh, bands at 4 k-points): 10 s on 16 vCPUs (AMD EPYC).", "Our DFT code, r²SCAN DFPT Γ-point phonons, permittivity and Born charges with their ground state (34 atoms, 3×3×3 k-mesh, 4×4×4 k-mesh for the density and further k-points of its own for the field's response): 4.8 min on 16 vCPUs (AMD EPYC).", "pydefect, finite-size charge corrections, 19 runs: 2 to 4 s each on 4 vCPUs (AMD EPYC), summing to 58 s.", "Its runs, timed or not, include those on the perfect crystal, and any on an element, but not those behind its hull of competing phases."]}}